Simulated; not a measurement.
{"formula": "C12H13CuNO3", "space_group": "P-1", "property": "relaxed structure and formation energy", "method": {"name": "r²SCAN+rVV10", "program": "dft", "known_error": "On molecular and organic crystals with hydrogen in our tests, none with a Hubbard U, it put 14 formation energies 0.1 eV per atom below their measured enthalpies, and made volumes 5% too small, on average. Its competing phases and elements may have used any of our builds. Put on one zero, their energies agreed within 0.13 meV per atom in nine of ten, but about one magnetic run in fifty ended in another state."}, "notes": ["The hull is built from a list of measured and predicted phases of these elements, in the same method. Most of those were relaxed by a learned potential and then loosely by DFT, which in a few left the potential's cell as it was.", "In our tests the cohesive energies of 22 transition metals missed by 0.4 eV per atom on average, and a compound carries its elements' errors in proportion.", "The formation energy leaves out zero-point energy, which matters with so much hydrogen.", "The cohesive energy is relative to free atoms, and not to free molecules.", "An organic compound can lie far above the hull and still keep, since its bonds change only over high barriers.", "The groups are judged by their atoms' distances, and leave out bonds to metals.", "A label such as H1 counts that element's sites, in the structure's order.", "The formation energy is relative to N₂ molecules, H₂ molecules, fcc Cu, graphite and O₂ molecules.", "Our list of phases has no other structure of this formula, so none was compared.", "r²SCAN binds monovalent Cu in oxides too weakly against divalent Cu and the metal, by about 0.1 eV for each Cu atom in our test against measurement. So it makes Cu₂O unstable against CuO and Cu, though the real one is stable.", "Without a U, the gap in r²SCAN+rVV10 of a compound with moments on an open d shell can be several times too narrow.", "r²SCAN+rVV10 can choose the wrong magnetic order, or give one to a crystal that really has none."], "caution": "Some of these results are doubtful; see the notes after them.", "values": {"formation_energy_eV_per_atom": -0.21, "energy_above_hull_meV_per_atom": 204, "cohesive_energy_eV_per_atom": 4.89, "band_gap_eV": 1.54, "gap_is_direct": true, "least_direct_gap_eV": 1.54, "density_g_per_cm3": 1.67, "volume_Å3_per_atom": 9.36, "magnetic_order": "antiferromagnetic", "kind_of_order_is_decided_in_this_method": true, "net_moment_μB_per_formula_unit": 0.0, "covalent_groups_of_non_metals_per_formula_unit": {"C5H5N": 1, "C7H8O3": 1}, "dimensions_of_bonding": 0, "is_polar": false, "nearest_neighbours_Å": {"H–C": 1.08, "C–O": 1.29, "N–C": 1.33, "Cu–O": 1.91}, "neighbours": {"N": "2 C at 1.33 and 1.34 Å (118° apart) and 1 Cu at 2.24 Å", "H1, H2, H3, H4, H5, H6, H7, H8, H9, H10, H11, H12 and H13": "1 C at 1.08 to 1.10 Å", "Cu": "4 O (2 at 1.91, 1 at 1.93 and 1 at 1.98 Å) and 1 N at 2.24 Å [CuO₄N square pyramid]", "C1, C5, C7, C11 and C12": "1 H at 1.08 to 1.09 Å and 2 C at 1.39 to 1.41 Å (C–C–C 118 to 127°)", "C2, C4 and C8": "1 O at 1.29 to 1.31 Å and 2 C at 1.39 to 1.50 Å", "C3 and C9": "1 H at 1.09 Å, 1 N at 1.33 to 1.34 Å and 1 C at 1.39 Å (N–C–C 123°)", "C6 and C10": "3 H at 1.09 to 1.10 Å and 1 C at 1.50 Å", "O1": "1 C at 1.31 Å and 2 Cu at 1.93 and 1.98 Å", "O2 and O3": "1 C at 1.29 Å and 1 Cu at 1.91 Å (C–O–Cu 123 to 124°)"}, "shortest_distances_of_other_pairs_Å": {"Cu–Cu": 3.04}, "lowest_mixture_of_other_formulas": [{"formula": "C", "share_of_atoms": 0.367}, {"formula": "NH3·H2O", "space_group": "Pbca", "share_of_atoms": 0.233, "formation_energy_eV_per_atom": -0.675}, {"formula": "H2O", "space_group": "R-3", "share_of_atoms": 0.2, "formation_energy_eV_per_atom": -1.067, "structure_is_from": "the Materials Project"}, {"formula": "CH4", "space_group": "I-43m", "share_of_atoms": 0.167, "formation_energy_eV_per_atom": -0.258, "structure_is_from": "the Materials Project"}, {"formula": "Cu", "share_of_atoms": 0.033}], "energy_above_that_mixture_meV_per_atom": 204}, "structure": {"cell": {"a": 8.342, "b": 8.756, "c": 9.013, "alpha": 68.02, "beta": 84.15, "gamma": 67.17}, "sites": [["N", "2i", 0.1345, 0.2241, 0.2737], ["H", "2i", -0.0239, 0.4773, 0.1374], ["H", "2i", 0.0371, 0.3052, 0.7786], ["H", "2i", 0.1736, 0.4876, 0.4283], ["H", "2i", 0.213, 0.1335, 0.006], ["H", "2i", 0.2192, 0.9128, 0.1017], ["H", "2i", 0.2193, 0.5846, 0.0402], ["H", "2i", 0.3117, 0.9762, 0.405], ["H", "2i", 0.3856, 0.9509, 0.9748], ["H", "2i", 0.3882, 0.2814, 0.8035], ["H", "2i", 0.3855, 0.2628, 0.6133], ["H", "2i", 0.4298, 0.9383, 0.6722], ["H", "2i", 0.4746, 0.6308, 0.8578], ["H", "2i", 0.4697, 0.6532, 0.3417], ["Cu", "2i", 0.0945, 0.8576, 0.6562], ["C", "2i", 0.0436, 0.1937, 0.7501], ["C", "2i", 0.0558, 0.7646, 0.3876], ["C", "2i", 0.1107, 0.3897, 0.1748], ["C", "2i", 0.1468, 0.0244, 0.8524], ["C", "2i", 0.1648, 0.587, 0.4758], ["C", "2i", 0.246, 1.0067, 0.992], ["C", "2i", 0.2461, 0.4487, 0.1217], ["C", "2i", 0.2678, 0.5307, 0.6128], ["C", "2i", 0.2974, 0.1103, 0.3262], ["C", "2i", 0.3997, 0.343, 0.675], ["C", "2i", 0.4149, 0.3301, 0.1772], ["C", "2i", 0.4405, 0.158, 0.2821], ["O", "2i", 0.0518, 0.8924, 0.432], ["O", "2i", 0.1698, 0.8755, 0.8404], ["O", "2i", 0.2653, 0.624, 0.6951]], "relaxed_in": "r²SCAN+rVV10", "before_relaxation": {"source": "a measured one from the Crystallography Open Database", "space_group": "P-1", "cell": {"a": 8.415, "b": 8.718, "c": 9.345, "alpha": 67.77, "beta": 87.59, "gamma": 69.88}, "sites": [["N", "2i", 0.1358, 0.2228, 0.2711], ["H", "2i", 0.0027, 0.4711, 0.1404], ["H", "2i", 0.0313, 0.2804, 0.7847], ["H", "2i", 0.172, 0.5095, 0.4289], ["H", "2i", 0.2119, 0.1131, 0.0014], ["H", "2i", 0.2192, 0.9128, 0.085], ["H", "2i", 0.2288, 0.5656, 0.054], ["H", "2i", 0.3122, 0.9892, 0.3888], ["H", "2i", 0.3678, 0.9553, 0.983], ["H", "2i", 0.3779, 0.287, 0.7775], ["H", "2i", 0.3849, 0.2904, 0.6049], ["H", "2i", 0.452, 0.9298, 0.6838], ["H", "2i", 0.4914, 0.6379, 0.8557], ["H", "2i", 0.4913, 0.6398, 0.332], ["Cu", "2i", 0.0939, 0.8551, 0.6546], ["C", "2i", 0.042, 0.1859, 0.7534], ["C", "2i", 0.0524, 0.7699, 0.3868], ["C", "2i", 0.1154, 0.3885, 0.1752], ["C", "2i", 0.149, 0.0179, 0.8504], ["C", "2i", 0.1637, 0.5952, 0.471], ["C", "2i", 0.2454, 0.998, 0.9923], ["C", "2i", 0.2492, 0.4469, 0.1236], ["C", "2i", 0.2626, 0.5365, 0.6101], ["C", "2i", 0.2955, 0.1078, 0.3209], ["C", "2i", 0.3951, 0.3524, 0.6704], ["C", "2i", 0.4136, 0.3269, 0.1765], ["C", "2i", 0.4368, 0.1547, 0.2775], ["O", "2i", 0.0385, 0.894, 0.4388], ["O", "2i", 0.1779, 0.8716, 0.8328], ["O", "2i", 0.2557, 0.6236, 0.6961]]}}, "measured": ["Measured at 100 K: a = 8.415 Å, b = 8.718 Å, c = 9.345 Å, α = 67.77°, β = 87.59° and γ = 69.88° (Overgaard et al., Acta Crystallographica E, 2005; COD 2205744). The relaxed volume is 5.2% smaller. In the measured cell, the relaxed fractional coordinates put every atom but H within 0.13 Å of its measured place, and every H within 0.25 Å. A measured place of H is often rough, above all where it was found with X-rays, which hardly see H and put it too near the atom that it is bonded to."], "notes_on_the_results": {"notes": ["DFT reaches this structure both by itself and after a learned potential has taken the relaxation's first steps. No distortion of lower symmetry was looked for, except any that an order of spins or orbitals brings, so the crystal may be unstable against one.", "Some of its opposed spins lie within one molecule or ion, so they may only be paired there, with no long-range order.", "Its volume ends 5% smaller than in the measured structure from which it began. The calculation leaves out thermal and zero-point expansion.", "Through its 1 N and 4 O, Cu shares an edge with 1 Cu. That count leaves out C.", "The strongest bonds, judged by their lengths, form separate Cu₂C₂₄O₆N₂H₂₆ groups, and the shortest contact between those is H–H at 2.26 Å. Between atoms other than H it is C–O at 3.23 Å.", "The band gap is direct, at a point near k = (0.43, 0.53, 0.16). The valence bands are as high at the zone-boundary point k = (0.5, 0.5, 0), to within 0.01 eV. The conduction bands are as low at the zone-boundary point k = (0, 0, 0.5), to within 0.01 eV. Here k is in the reciprocal axes of the conventional cell."]}, "run_times": {"relaxation_and_ground_state": ["The learned potential PET-MAD, first guess at the structure, which DFT may not use (60 atoms): 56 s on 4 vCPUs (AMD EPYC).", "r²SCAN+rVV10 single point, 25 runs: from 7 s to 34 s (both of those: 60 atoms, 18 k-points, spin-polarised, light settings) on 16 vCPUs, summing to 6.3 min.", "r²SCAN+rVV10 relaxation, 7 runs (60 atoms, spin-polarised): from 15 s (18 k-points, 2 steps) to 1.9 min (80 k-points, 2 steps) on 16 vCPUs, summing to 7.0 min.", "r²SCAN+rVV10 single point with band energies, 2 runs (60 atoms, 80 k-points, spin-polarised): 2.1 min (bands at 108 k-points) and 2.2 min (bands at 33 k-points) on 16 vCPUs.", "Together these used 4.7 vCPU-hours."]}}